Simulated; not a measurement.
{"formula": "CsLiSeO3·2H2O", "space_group": "Cm", "property": "orbital make-up of the electronic states", "method": {"name": "r²SCAN, with Löwdin's projections of the states", "program": "our DFT code", "known_error": "In our tests on 61 crystals, our DFT code and VASP agreed within 0.05 eV on a centre and 1 point on a share nine times in ten, but another choice of orbitals often changes a share by 10 to 60% of itself, and typically moves a centre by 0.1 eV, or by 0.3 for an early metal's d and 0.7 for a metal's p."}, "notes": ["Our DFT code projects the states on free atoms' orbitals, made orthogonal by Löwdin's method, and our own script averages over energy, so counts and shares are approximate.", "A shell's centre is the mean energy of the middle 80% of its filled states, over all its element's atoms, and its marks are the means around their 10% and 90% points. Its count includes its share of the bonds, so a formally empty shell has one too.", "What a shell has below the lowest energy that is counted, as in the 2s bands of N, O and F, is left out, so its count can be short.", "Energies are from the valence-band top, and states are counted down to −12 eV, or −17 for Cs 5p. A shell may have gaps between its marks, so its centre is a mean and needn't be a level. Weight in a distant band can pull a mark far out, and the centre too.", "The shares of the highest filled and the lowest empty state are means over any states that are degenerate with them. Those within 0.3 eV can differ, since a flatter band nearby can outweigh that state.", "The empty d shell of Cs isn't projected on, so the other atoms' shares take in part of that weight.", "These states are calculated without spin–orbit coupling, which would split Cs 5p and Se 4p.", "The remaining notes are on the crystal's structure and ground state.", "The gap in r²SCAN is typically 20 to 30% too narrow, by our tests."], "caution": "Some of these results are doubtful; see the notes after them.", "structure": {"cell": {"a": 12.145, "b": 5.839, "c": 4.677, "beta": 105.83}, "sites": [["Cs", "2a", 0, 0, 0], ["Li", "2a", 0.3129, 0, 0.3549], ["H", "2a", 0.5222, 0, 0.4288], ["H", "2a", 0.5226, 0, 0.7709], ["H", "4b", 0.2277, 0.1296, 0.7684], ["Se", "2a", 0.7316, 0, 0.2779], ["O", "2a", 0.2118, 0, 0.6275], ["O", "2a", 0.4729, 0, 0.5653], ["O", "2a", 0.5867, 0, 0.1444], ["O", "4b", 0.2726, 0.2722, 0.1065]], "relaxed_in": "r²SCAN", "starting_structure": "a calculated one from the Open Quantum Materials Database"}, "values": {"filled_shells": {"Cs 5p": {"electrons_per_atom": 6.0, "centre_eV": -6.71, "lower_mark_eV": -6.9, "upper_mark_eV": -6.2}, "H 1s": {"electrons_per_atom": 0.4, "centre_eV": -7.0, "lower_mark_eV": -8.0, "upper_mark_eV": -4.1}, "Se 4p": {"electrons_per_atom": 2.2, "centre_eV": -4.38, "lower_mark_eV": -6.4, "upper_mark_eV": -1.2}, "O 2p": {"electrons_per_atom": 5.0, "centre_eV": -2.85, "lower_mark_eV": -6.9, "upper_mark_eV": -0.7}}, "shares_within_0.3_eV_of_the_valence_band_top_percent": {"O 2p": 72, "Se 4p": 13, "H 1s": 1, "the rest": 14}, "shares_within_0.3_eV_of_the_conduction_band_bottom_percent": {"Se 4p": 26, "O 2p": 16, "H 1s": 5, "the rest": 54}, "shares_of_the_highest_filled_state_percent": {"O 2p": 73, "Se 4p": 13, "H 1s": 1, "the rest": 13}, "shares_of_the_lowest_empty_state_percent": {"Se 4p": 27, "O 2p": 16, "H 1s": 7, "the rest": 50}}, "ground_state": {"method": "r²SCAN", "program": "our DFT code", "energy_above_hull_meV_per_atom": 0, "magnetic_order": "none"}, "notes_on_the_results": {"notes": ["The highest energy at which Cs 5p holds most of the states is −6.34 eV, and the next band begins 0.70 eV above that.", "The rest of the states lies in shells that aren't named, such as most elements' outer s, or in no orbital, as between the atoms. At the conduction-band bottom it is so large that the named shells are a poor description. Most metals' empty p shells aren't projected on, so their neighbours' counts and shares take in part of that weight."]}, "run_times": {"this_property": ["Our DFT code, r²SCAN single point with density of states (12 atoms, 150 k-points, 1,573-point k-mesh for the density of states): 27 s on 16 vCPUs (AMD EPYC)."]}}